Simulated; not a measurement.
{"formula": "C12H10N2", "space_group": "Pc", "property": "orbital make-up of the electronic states", "method": {"name": "r²SCAN+rVV10, with Löwdin's projections of the states", "program": "our DFT code", "known_error": "In our tests on 61 crystals, our DFT code and VASP agreed within 0.05 eV on a centre and 1 point on a share nine times in ten, but another choice of orbitals often changes a share by 10 to 60% of itself, and typically moves a centre by 0.1 eV, or by 0.3 for an early metal's d and 0.7 for a metal's p."}, "notes": ["Our DFT code projects the states on free atoms' orbitals, made orthogonal by Löwdin's method, and our own script averages over energy, so counts and shares are approximate.", "A shell's centre is the mean energy of the middle 80% of its filled states, over all its element's atoms, and its marks are the means around their 10% and 90% points. Its count includes its share of the bonds, so a formally empty shell has one too.", "Energies are from the valence-band top, and states are counted down to −12 eV. A shell may have gaps between its marks, so its centre is a mean and needn't be a level. Weight in a distant band can pull a mark far out, and the centre too.", "The shares of the highest filled and the lowest empty state are means over any states that are degenerate with them. Those within 0.3 eV can differ, since a flatter band nearby can outweigh that state.", "The rest of the states lies in shells that aren't named, such as most elements' outer s, or in no orbital, as between the atoms.", "The remaining notes are on the crystal's structure and ground state.", "In a crystal of molecules, the gap in r²SCAN+rVV10 was typically 35 to 45% narrower than by G₀W₀ in our tests."], "caution": "Some of these results are doubtful; see the notes after them.", "structure": {"cell": {"a": 7.307, "b": 5.376, "c": 13.189, "beta": 118.21}, "sites": [["C", "2a", 0, 0.0232, 0], ["C", "2a", 0.0914, -0.0017, 0.9292], ["C", "2a", 0.1724, 0.3822, 0.0777], ["C", "2a", 0.2336, 0.1786, 0.934], ["C", "2a", 0.2727, 0.3758, 0.0112], ["C", "2a", 0.33, 0.1547, 0.8598], ["C", "2a", 0.4803, 0.3062, 0.8642], ["C", "2a", 0.5637, 0.1063, 0.7166], ["C", "2a", 0.5841, 0.2962, 0.794], ["C", "2a", 0.6772, 0.1204, 0.6573], ["C", "2a", 0.7186, 0.4921, 0.8045], ["C", "2a", 0.8047, 0.3261, 0.6746], ["H", "2a", 0.0502, 0.1565, 0.3694], ["H", "2a", 0.2021, 0.5345, 0.1377], ["H", "2a", 0.2718, 0.003, 0.7978], ["H", "2a", 0.3779, 0.5257, 0.0195], ["H", "2a", 0.4634, -0.0521, 0.7043], ["H", "2a", 0.5337, 0.4569, 0.9268], ["H", "2a", 0.6716, -0.0281, 0.6003], ["H", "2a", 0.7381, 0.3572, 0.3638], ["H", "2a", 0.8954, 0.3447, 0.6294], ["H", "2a", 0.8879, 0.1139, 0.4964], ["N", "2a", 0.0373, 0.2095, 0.074], ["N", "2a", 0.8253, 0.4892, 0.2469]], "relaxed_in": "r²SCAN+rVV10", "starting_structure": "a measured one from the Crystallography Open Database"}, "values": {"filled_shells": {"C 2p": {"electrons_per_atom": 2.8, "centre_eV": -4.85, "lower_mark_eV": -9.6, "upper_mark_eV": -1.0}, "H 1s": {"electrons_per_atom": 0.7, "centre_eV": -5.82, "lower_mark_eV": -10.0, "upper_mark_eV": -2.9}, "N 2p": {"electrons_per_atom": 3.6, "centre_eV": -3.26, "lower_mark_eV": -9.2, "upper_mark_eV": -0.5}}, "shares_within_0.3_eV_of_the_valence_band_top_percent": {"C 2p": 89, "N 2p": 10, "the rest": 1}, "shares_within_0.3_eV_of_the_conduction_band_bottom_percent": {"C 2p": 84, "N 2p": 12, "the rest": 4}, "shares_of_the_highest_filled_state_percent": {"C 2p": 93, "N 2p": 6, "the rest": 1}, "shares_of_the_lowest_empty_state_percent": {"C 2p": 83, "N 2p": 13, "the rest": 3}}, "ground_state": {"method": "r²SCAN+rVV10", "program": "our DFT code", "energy_above_hull_meV_per_atom": 220, "magnetic_order": "none"}, "notes_on_the_results": {"notes": ["What a shell has below the lowest energy that is counted, as in the 2s bands of N, O and F, is left out, so its count can be short. That limit may run through a band here, so the marks and centres of H 1s may depend on it.", "The remaining notes are on the crystal's structure and ground state.", "The crystal's relaxation moved far from the starting structure.", "Its volume ends 5% smaller and its cell's b ends 6% shorter than in the measured structure from which it began. The calculation leaves out thermal and zero-point expansion."]}, "run_times": {"this_property": ["Our DFT code, r²SCAN+rVV10 single point with density of states (48 atoms, 60 k-points, 440-point k-mesh for the density of states): 2.8 min on 16 vCPUs (Intel Xeon)."]}}